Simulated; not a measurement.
{"formula": "YTiO3", "space_group": "Pnma", "property": "electric field gradients and quadrupole couplings", "method": {"name": "r²SCAN+U (U = 1.4 eV on Ti)", "program": "dft", "known_error": "In our tests on 74 crystals, none a known magnet or with a U, 83 quadrupole couplings lay typically 10% from the measured ones, but small ones can be far off, and in four salts with nearly degenerate d orbitals Fe's Mössbauer splittings were mostly 1.6 to 3 times too large."}, "notes": ["The gradients are for atoms at rest. Vzz is the tensor's principal value of largest size. A coupling is the size of eQVzz/h, for the isotope's tabulated quadrupole moment Q (Stone, IAEA, INDC(NDS)-0833, 2021). A site's number counts its element's sites in the structure's order.", "The gradients are those of the magnetic state, whose order, uneven filling of the orbitals or slight distortion can give a site a gradient or an asymmetry that the structure's symmetry forbids. Where it makes a site's atoms differ, the largest is given. An NQR line leaves out the hyperfine field of that order, which would split it.", "The remaining notes are on the crystal's structure and ground state.", "r²SCAN+U can choose the wrong magnetic order, or give one to a crystal that really has none.", "A U can give moments to a compound with one d electron that really has none, as it does the metal SrVO₃, and VO₂, whose ions really pair."], "caution": "The crystal's structure or ground state is in some doubt; see the notes after the results.", "structure": {"cell": {"a": 5.725, "b": 7.613, "c": 5.332}, "sites": [["Y", "4c", 0.0749, 0.25, 0.4768], ["Ti", "4a", 0, 0, 0], ["O", "4c", 0.4553, 0.25, 0.625], ["O", "8d", 0.1894, 0.5585, 0.6903]], "relaxed_in": "r²SCAN+U (U = 1.4 eV on Ti)", "starting_structure": "a measured one from the Crystallography Open Database"}, "values": {"sites": {"Y": {"Vzz_1e21_V_per_m2": -7.34, "asymmetry": 0.5}, "Ti": {"Vzz_1e21_V_per_m2": 6.86, "asymmetry": 0.66, "Vzz_axis": "at 48° to its shortest bond (to O)", "isotope": "49Ti", "quadrupole_coupling_size_MHz": 41.0, "highest_NQR_line_MHz": 8.38}, "O1": {"Vzz_1e21_V_per_m2": -1.63, "asymmetry": 0.35, "isotope": "17O", "quadrupole_coupling_size_MHz": 1.01, "highest_NQR_line_MHz": 0.295}, "O2": {"Vzz_1e21_V_per_m2": -2.06, "asymmetry": 0.31, "isotope": "17O", "quadrupole_coupling_size_MHz": 1.28, "highest_NQR_line_MHz": 0.376}}}, "ground_state": {"method": "r²SCAN+U", "program": "dft", "energy_above_hull_meV_per_atom": 0, "magnetic_order": "ferromagnetic"}, "notes_on_the_results": {"notes": ["The remaining notes are on the crystal's structure and ground state.", "Learned potentials relaxed some other structures of this formula and put them higher, and DFT didn't calculate them, so one may still be lower.", "The electrons with a U may settle in several states, and this is the lowest that a search found in this cell."]}, "run_times": {"this_property": ["r²SCAN+U single point with electric field gradients (20 atoms, 200 k-points, spin-polarised): 26 s on 16 vCPUs (Intel Xeon)."]}}